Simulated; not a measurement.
{"formula": "Ba3Cr2MoO9", "space_group": "P6_3/mmc", "property": "electronic permittivity and Born charges", "method": {"name": "HSE06 perturbation theory, with the ions held, on the structure from r²SCAN+U (U = 1 eV on Cr and 2.7 eV on Mo), in its magnetic order and averaged over that order's domains", "program": "dft", "known_error": "In our tests of HSE06 on 15 magnetic insulators, beside four in which it gave no value or didn't finish, the electronic permittivity was typically 6% from the measured one, and no crystal's mean error was much over 10%, except in two compounds of Eu, whose values were 20 and 51% too high."}, "notes": ["The indices and the reflectance, at normal incidence, hold well below the gap and above the vibrations, and the polarisability is by Clausius and Mossotti's relation. A single permittivity is a mean over directions, and the single index and the reflectance follow from the mean electronic permittivity. The principal indices are listed lowest first, and the birefringence is their spread.", "Tensors have x along a and y in the plane of a and b, and a Born tensor is that of the atom at its site's listed position, with a row for each direction of the field. An element's sites are numbered in the structure's order.", "The structure's stability wasn't tested in HSE06.", "The remaining notes are on the crystal's structure and ground state.", "In our tests on oxides, the gap in r²SCAN with a U missed measured ones by 0.5 eV on average, and was about as often too wide as too narrow.", "r²SCAN+U can choose the wrong magnetic order, or give one to a crystal that really has none."], "caution": "Some of these results are doubtful; see the notes after them.", "structure": {"cell": {"a": 5.702, "c": 13.992}, "sites": [["Ba", "2b", 0, 0, 0.25], ["Ba", "4f", "1/3", "2/3", 0.1007], ["Cr", "4f", "1/3", "2/3", 0.6597], ["Mo", "2a", 0, 0, 0], ["O", "6h", 0.5162, 0.0324, 0.25], ["O", "12k", 0.1608, 0.3216, 0.5783]], "relaxed_in": "r²SCAN+U (U = 1 eV on Cr and 2.7 eV on Mo)", "starting_structure": "a calculated one from the Materials Project"}, "values": {"electronic_permittivity": 5.26, "refractive_index": 2.29, "principal_refractive_indices": [2.269, 2.269, 2.343], "birefringence": 0.073, "reflectance_below_the_gap": 0.154, "electronic_polarisability_Å3_per_formula_unit": 27.6, "electronic_permittivity_tensor": [[5.15, 0, 0], [0, 5.15, 0], [0, 0, 5.49]], "born_charges_e": [{"site": "Ba1", "mean": 2.79, "tensor": [[2.6, 0, 0], [0, 2.6, 0], [0, 0, 3.17]]}, {"site": "Ba2", "mean": 2.95, "tensor": [[3.09, 0, 0], [0, 3.09, 0], [0, 0, 2.66]]}, {"site": "Cr", "mean": 3.33, "tensor": [[3.02, 0, 0], [0, 3.02, 0], [0, 0, 3.96]]}, {"site": "Mo", "mean": 8.31, "tensor": [[8.33, 0, 0], [0, 8.33, 0], [0, 0, 8.27]]}, {"site": "O1", "mean": -2.43, "tensor": [[-1.75, 0, 0], [0, -2.72, 0], [0, 0, -2.81]]}, {"site": "O2", "mean": -2.73, "tensor": [[-1.65, 0, 0], [0, -3.83, -1.59], [0, -1.55, -2.71]]}]}, "ground_state": {"method": "r²SCAN+U", "program": "dft", "energy_above_hull_meV_per_atom": 0, "magnetic_order": "antiferromagnetic"}, "notes_on_the_results": {"notes": ["The field's k-mesh was a little too coarse. So HSE06's response is corrected by half of the change that PBEsol+U shows from that mesh to a converged one, since HSE06's electronic permittivity changed by about that share in our tests. Uncorrected, the mean electronic permittivity is 5.21."]}, "run_times": {"this_property": ["HSE06 single point (60 atoms, 6 k-points, spin-polarised): 79 s on 16 vCPUs (AMD EPYC).", "HSE06 DFPT permittivity and Born charges with their ground state (60 atoms, 6 k-points, spin-polarised): 2.0 h on 32 vCPUs (AMD EPYC).", "PBEsol+U single point (60 atoms, 12 k-points, spin-polarised): 41 s on 4 vCPUs (AMD EPYC).", "PBEsol+U single point (60 atoms, 48 k-points, spin-polarised): 31 s on 16 vCPUs (AMD EPYC).", "PBEsol+U single point with band energies, 3 runs (60 atoms, 48 k-points, spin-polarised): from 38 s (bands at 7 k-points) to 80 s (bands at 37 k-points) on 16 vCPUs (AMD EPYC), summing to 2.8 min.", "PBEsol+U DFPT permittivity and Born charges with their ground state (60 atoms, 6 k-points, spin-polarised): 9.8 min on 16 vCPUs (AMD EPYC).", "PBEsol+U DFPT permittivity and Born charges with their ground state (60 atoms, 24 k-points, 64-point k-mesh for the field's response in a reduced basis, spin-polarised): 16 min on 32 vCPUs (AMD EPYC).", "Together these used 76 vCPU-hours."]}}